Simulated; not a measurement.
{"formula": "MoCrIr2", "space_group": "P4/mmm", "property": "plasma frequency and Fermi velocity", "method": {"name": "r²SCAN", "program": "The DFT code and BoltzTraP2 26.3.1", "known_error": "In our tests on 28 metals, its plasma frequencies missed the measured ones by 13% in the median and were mostly too high, most of all in the magnets Fe and FeSn, at 1.7 and 2.6 times the measured."}, "notes": ["BoltzTraP2 interpolated the bands from 1105 irreducible k-points. The sums over the Fermi surface are at 300 K, without spin–orbit coupling. The plasma frequency is Drude's, unscreened. All electrons are taken to have one mean free path λ, which isn't calculated. Correlations that make electrons heavier are left out.", "These are the figures of the magnetic order that is given, and can change much with that order.", "The remaining notes are on the crystal's structure and ground state.", "r²SCAN puts the magnetic metals Cr, Fe and Co too low in energy beside many of their compounds, so one that has been made can seem unstable, most of all where that element is among its competing phases.", "r²SCAN can give a metal moments that are too large, or that the real one lacks, and can choose the wrong order."], "values": {"plasma_frequency_eV": 5.58, "rms_fermi_velocity_1e5_m_per_s": 4.93, "resistivity_times_mean_free_path_1e-16_ohm_m2": 8.49, "lowest_plasma_frequency_eV": 4.55, "highest_plasma_frequency_eV": 6.03, "resistivity_times_mean_free_path_along_best_axis_1e-16_ohm_m2": 7.53, "resistivity_times_mean_free_path_along_worst_axis_1e-16_ohm_m2": 11.4}, "structure": {"cell": {"a": 2.748, "c": 7.539}, "sites": [["Mo", "1a", 0, 0, 0], ["Cr", "1b", 0, 0, 0.5], ["Ir", "2h", 0.5, 0.5, 0.2538]], "relaxed_in": "r²SCAN", "starting_structure": "a calculated one from the Alexandria database"}, "ground_state": {"method": "r²SCAN", "program": "dft", "energy_above_hull_meV_per_atom": 28, "magnetic_order": "antiferromagnetic"}, "notes_on_the_results": {"notes": ["The plasma frequency is 6.03 eV in the ab plane and 4.55 along c, with a root mean square of 5.58. On their own k-mesh, these sums have 0.70 states per eV and atom at the Fermi level.", "The resistivity times λ is 7.53 × 10⁻¹⁶ Ω m² in the ab plane and 11.4 along c, with a harmonic mean of 8.49."]}, "run_times": {"this_property": ["r²SCAN single point with band energies, 8 runs (8 atoms, 810 k-points, spin-polarised): from 14 s (bands at 75 k-points) to 31 s (bands at 175 k-points) on 16 vCPUs (Intel Xeon), summing to 3.4 min.", "BoltzTraP2, band interpolation and Boltzmann transport, 4 runs (8 atoms, 20 bands): from 9 s (75 irreducible k-points) to 23 s (1,105 irreducible k-points) on 4 vCPUs (AMD EPYC), summing to 59 s.", "Together these used 59 vCPU-minutes."]}}